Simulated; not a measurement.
{"reaction": "Si(NMe2)(OMe)3 → SiH(OMe)3 + MeN=CH2", "what": "β-Hydride elimination from NMe2 in (dimethylamino)trimethoxysilane, in the gas", "ligands": {"NMe2": "dimethylamido", "OMe": "methoxo"}, "about": "Each species is calculated as one uncharged molecule in vacuum, in its lowest form found, whatever its form in a real solid, liquid or vapour. Molecules are chosen to fill series, and some have never been made.", "series": ["β-Hydride elimination from NMe2 in M(NMe2)(OMe)3, in the gas", "β-Hydride elimination from X in Si(OMe)3X, in the gas", "β-Hydride elimination from NMe2 in Si(NMe2)Z3, in the gas"], "method": {"program": "The DFT code, in Gaussian basis sets, with all electrons and scalar relativity (X2C).", "structures": "Shapes, conformers and spins were searched with the learned potential OrbMol-v2. The lowest few of each spin were then relaxed in PBE0-D3(BJ), which also gave the harmonic vibrations. That used x2c-TZVPPall on C and H, and the energies' basis on other atoms.", "energies": "Single points on those structures, each with a search for lower electronic states, in x2c-TZVPPall (quadruple zeta from K on) with added diffuse functions, and with no counterpoise correction. Open shells are unrestricted, and so is a singlet where that lowers it. Each species has the spin that is lowest in ωB97M-V, which is the main method. ωB97M(2) is a double hybrid.", "CCSD(T)": "On restricted Hartree–Fock orbitals, in x2c-TZVPPall, plus MP2's change on going to x2c-QZVPPall with added diffuse functions. Hf to Hg instead have cc-pwCVTZ-PP and cc-pwCVQZ-PP, with core potentials. The valence is correlated, with any shells just under it, and the rest is frozen. It isn't extrapolated to a complete basis.", "thermal_terms": "An ideal gas at 1 bar, of rigid rotors with PBE0-D3(BJ)'s unscaled harmonic vibrations. The entropy of modes under about 100 cm⁻¹ is damped by Grimme's formula. Only one conformer counts, so entropies and free energies of floppy molecules are rough. All the methods share these terms, and the spin–orbit shift.", "charges_and_bond_orders": "Intrinsic charges and spin populations come from the DFT code's own form of intrinsic atomic orbitals, and bond orders are Wiberg–Mayer indices in similar orbitals.", "spin_orbit_coupling": "Only degenerate radicals' first-order lowering is counted, from their PBE0 orbitals, or for a free atom from the DFT code's built-in PBE atom."}, "check_against_measurements": "This kind of step is unchecked, as the check had no such case. On 16 measured enthalpies of reductive elimination (of H2, CH4, SiH4 or a halogen, mostly from groups 13 and 14), ωB97M-V is off by a mean of 11 kJ/mol (3.7%), and passes the marks that were set beforehand.", "check_of_the_search": "Of 139 random reactions that were searched again, with 2.5 times the effort and other random starts, 0 of 263 species and 2 of 32 saddles came out over 4 kJ/mol lower. The largest fall in a barrier was 41 kJ/mol (13%). The reaction enthalpies moved by a mean of 0.1 kJ/mol (0.04%). That leaves out 1 whose repeat hadn't ended.", "doubts": ["Some of these results are doubtful; see the notes after them."], "products_less_reactants": {"enthalpy_at_298_K_kJ_per_mol": {"ωB97M-V": 170.0, "PBE0-D3(BJ)": 176.2, "r²SCAN-D4": 170.2, "ωB97M(2)": 167.1, "CCSD(T)": 164.5}, "agreement": "The 5 values agree on its sign. They span 12 kJ/mol, or 7% of ωB97M-V's.", "its_parts_kJ_per_mol": {"ωB97M-V electronic energy": 186.1, "spin–orbit shift": 0.0, "PBE0-D3(BJ) zero-point energy": -17.0, "heating to 298 K": 0.9}, "PBE0-D3(BJ)_entropy_at_298_K_J_per_mol_K": 177, "ωB97M-V_Gibbs_energy_at_1_bar_kJ_per_mol": {"298 K": 117, "500 K": 80, "700 K": 44}, "D3(BJ)_dispersion's_part_of_PBE0's_value_kJ_per_mol": 16.7}, "barrier": {"path": "One step, in the reactant's spin, in which a hydrogen moves from the ligand's β carbon to the centre, through a four-membered ring. No other mechanism was searched, and one may be faster.", "search": "It's the lowest found in 40 tries with the learned potential OrbMol-v2, refined in PBE0-D3(BJ). Only the potential's own saddle, which lies close by, was followed downhill to both sides.", "check_against_measurements": "This reaction counts as unchecked, as the check had too few cases like it. A check on 9 measured activation energies (of β-hydride elimination from alkyls of B, Al and Ga, and of the decay of SiH4, Si2H6 and GeH4) missed its marks, as only 5 gave a saddle in PBE0. With ωB97M-V added for such saddles, 9 of the same cases give one, and ωB97M-V is off by a mean of 10 kJ/mol (6.3%), and most on Si2H6, whose saddle lies under its products. Its changes between like molecules are 83% off, and too few are clear for a verdict.", "from_the_separate_reactants_to_the_saddle_without_tunnelling": {"enthalpy_at_298_K_kJ_per_mol": {"ωB97M-V": 329.7, "PBE0-D3(BJ)": 319.9, "r²SCAN-D4": 310.3, "ωB97M(2)": 332.1, "CCSD(T)": 332.8}, "agreement": "The 5 values agree on its sign. They span 22 kJ/mol, or 7% of ωB97M-V's.", "its_parts_kJ_per_mol": {"ωB97M-V electronic energy": 346.4, "spin–orbit shift": 0.0, "PBE0-D3(BJ) zero-point energy": -14.6, "heating to 298 K": -2.2}, "PBE0-D3(BJ)_entropy_at_298_K_J_per_mol_K": -16, "ωB97M-V_Gibbs_energy_at_1_bar_kJ_per_mol": {"298 K": 334, "500 K": 337, "700 K": 339}, "D3(BJ)_dispersion's_part_of_PBE0's_value_kJ_per_mol": -1.0}, "saddle_in_PBE0-D3(BJ)": {"imaginary_wavenumber_cm⁻¹": 835, "breaking": [{"bond": "C–H", "length_Å": 1.87, "order": 0.24}, {"bond": "Si–N", "length_Å": 1.848, "order": 0.54}], "forming": [{"bond": "Si–H", "length_Å": 1.74, "order": 0.42}], "moving_hydrogen's_intrinsic_charge_e": -0.29, "centre's_intrinsic_charge_e": 1.59, "atoms_Å": "Si 0.000 0.000 0.000; C 0.418 2.417 -1.509; N -0.425 1.703 -0.581; C -1.717 1.621 -0.729; H 0.976 1.718 -2.137; H -0.181 3.083 -2.134; H 1.141 3.011 -0.950; H -2.353 1.371 0.107; H -1.610 -0.242 -0.613; H -2.210 2.085 -1.588; C 2.464 -0.358 1.002; O 1.496 0.525 0.507; H 3.362 0.213 1.249; H 2.118 -0.865 1.910; H 2.734 -1.118 0.261; C -0.187 -1.866 -2.027; O 0.513 -0.906 -1.284; H -1.234 -1.583 -2.174; H 0.294 -1.963 -3.002; H -0.158 -2.840 -1.529; C -1.652 -1.374 1.724; O -0.512 -0.610 1.446; H -1.377 -2.423 1.869; H -2.112 -1.008 2.645; H -2.385 -1.319 0.910"}}, "rates": {"method": "Transition-state theory for this one path, with no tunnelling or recrossing. It's capped where the step or its reverse would outrun the collisions of hard spheres 5 Å across. It's the forward rate alone, in the high-pressure limit, so a small molecule at a reactor's pressure can be far slower, and a surface far faster. The rates aren't checked against measurements, and an error of 10 kJ/mol changes one 8-fold at 300 °C. The methods share their entropies, whose error can be tenfold too, and isn't in the spread.", "200 °C": {"log10_of_the_rate_per_s": {"ωB97M-V": -24.1, "PBE0-D3(BJ)": -23.1, "r²SCAN-D4": -22.0, "ωB97M(2)": -24.4, "CCSD(T)": -24.5}, "spread_across_methods_in_powers_of_ten": 2.5, "in_ωB97M-V": {"set_by": "the saddle", "ΔH_kJ_per_mol": 329, "log10_of_the_prefactor_of_exp(−ΔH/RT)_per_s": 12.2}}, "300 °C": {"log10_of_the_rate_per_s": {"ωB97M-V": -17.7, "PBE0-D3(BJ)": -16.8, "r²SCAN-D4": -15.9, "ωB97M(2)": -17.9, "CCSD(T)": -18.0}, "spread_across_methods_in_powers_of_ten": 2.0, "in_ωB97M-V": {"set_by": "the saddle", "ΔH_kJ_per_mol": 329, "log10_of_the_prefactor_of_exp(−ΔH/RT)_per_s": 12.3}}, "400 °C": {"log10_of_the_rate_per_s": {"ωB97M-V": -13.1, "PBE0-D3(BJ)": -12.4, "r²SCAN-D4": -11.6, "ωB97M(2)": -13.3, "CCSD(T)": -13.4}, "spread_across_methods_in_powers_of_ten": 1.7, "in_ωB97M-V": {"set_by": "the saddle", "ΔH_kJ_per_mol": 329, "log10_of_the_prefactor_of_exp(−ΔH/RT)_per_s": 12.4}}}, "species": [{"species": "Si(NMe2)(OMe)3", "name": "(dimethylamino)trimethoxysilane", "formula": "C5H15NO3Si", "spin": "singlet", "starts_relaxed": {"by the learned potential": 32, "by DFT, until clearly higher": 3}, "in_PBE0-D3(BJ)": {"bonds_to_the_centre": [{"ligand": "NMe2", "count": 1, "distances_Å": {"Si–N": 1.698}, "bond_order": 0.84, "relaxed_force_constant_N_per_m": 461, "ligand's_intrinsic_charge_e": -0.36}, {"ligand": "OMe", "count": 2, "distances_Å": {"Si–O": 1.627}, "bond_order": 0.77, "relaxed_force_constant_N_per_m": 488, "ligand's_intrinsic_charge_e": -0.45}, {"ligand": "OMe", "count": 1, "distances_Å": {"Si–O": 1.637}, "bond_order": 0.75, "relaxed_force_constant_N_per_m": 466, "ligand's_intrinsic_charge_e": -0.46}], "angles_degrees": {"N–Si–O": [106, 109, 117], "O–Si–O": [105, 106, 114]}, "centre's_charge_e": {"intrinsic": 1.74, "Bader": 3.24}, "dipole_moment_D": 0.84, "highest_filled_level_eV": -6.38, "orbital_gap_eV": 6.19, "zero_point_energy_kJ_per_mol": 556.5, "entropy_at_298_K_J_per_mol_K": 512, "strongest_harmonic_infrared_bands_[cm⁻¹,km/mol]": [[1145, 289], [1153, 285], [1217, 294], [2989, 179], [3022, 219]], "atoms_Å": "Si 0.000 0.000 0.000; C -0.225 2.590 -0.922; N -0.867 1.356 -0.540; C -2.255 1.286 -0.924; H -0.234 2.737 -2.010; H -0.736 3.448 -0.468; H 0.810 2.600 -0.582; H -2.835 2.087 -0.449; H -2.690 0.332 -0.626; H -2.384 1.390 -2.011; C 2.393 -0.183 1.200; O 1.251 0.574 0.868; H 3.107 0.479 1.693; H 2.142 -0.997 1.887; H 2.859 -0.611 0.309; C -0.108 -1.706 -2.066; O 0.655 -0.965 -1.144; H -0.719 -1.051 -2.696; H 0.575 -2.260 -2.710; H -0.765 -2.416 -1.557; C -1.681 -0.549 2.009; O -1.010 -0.972 0.845; H -2.302 -1.372 2.364; H -0.974 -0.278 2.799; H -2.323 0.316 1.813"}}, {"species": "SiH(OMe)3", "name": "trimethoxysilane", "formula": "C3H10O3Si", "spin": "singlet", "starts_relaxed": {"by the learned potential": 32, "by DFT, until clearly higher": 3}, "in_PBE0-D3(BJ)": {"bonds_to_the_centre": [{"ligand": "H", "count": 1, "distances_Å": {"Si–H": 1.477}, "bond_order": 0.85, "relaxed_force_constant_N_per_m": 290, "ligand's_intrinsic_charge_e": -0.2}, {"ligand": "OMe", "count": 2, "distances_Å": {"Si–O": 1.624}, "bond_order": 0.8, "relaxed_force_constant_N_per_m": 497, "ligand's_intrinsic_charge_e": -0.45}, {"ligand": "OMe", "count": 1, "distances_Å": {"Si–O": 1.636}, "bond_order": 0.75, "relaxed_force_constant_N_per_m": 469, "ligand's_intrinsic_charge_e": -0.47}], "angles_degrees": {"H–Si–O": [106, 110, 114], "O–Si–O": [106, 108, 113]}, "centre's_charge_e": {"intrinsic": 1.57, "Bader": 3.15}, "dipole_moment_D": 1.27, "highest_filled_level_eV": -8.22, "orbital_gap_eV": 8.08, "zero_point_energy_kJ_per_mol": 360.3, "entropy_at_298_K_J_per_mol_K": 430, "strongest_harmonic_infrared_bands_[cm⁻¹,km/mol]": [[875, 225], [897, 215], [1148, 541], [1218, 302], [3023, 134]], "atoms_Å": "Si 0.000 0.000 0.000; H 0.276 -0.875 -1.157; C 1.457 1.952 1.131; O 1.268 1.010 0.096; H 0.607 2.637 1.208; H 2.352 2.531 0.902; H 1.593 1.454 2.094; C -1.751 1.474 -1.395; O -1.428 0.768 -0.219; H -1.520 0.891 -2.294; H -1.207 2.421 -1.449; H -2.820 1.685 -1.387; C -1.235 -1.589 1.790; O -0.129 -0.802 1.408; H -1.082 -1.913 2.819; H -1.325 -2.478 1.158; H -2.165 -1.020 1.731"}}, {"species": "MeN=CH2", "name": "N-methylmethanimine", "formula": "C2H5N", "smiles": "C=NC", "spin": "singlet"}], "notes_on_the_results": {"doubts": ["In PBE0-D3(BJ), the saddle keeps 1 stray imaginary mode, of up to 48i cm⁻¹, which pushing the atoms that way didn't remove."]}, "run_times": ["search over shapes, conformers and spins, with the learned potential OrbMol-v2, 3 runs (8 to 25 atoms): 23 to 131 s each on 4 vCPUs (AMD EPYC).", "PBE0-D3(BJ) relaxations and vibrations, in the DFT code, 2 runs (17 to 25 atoms): 52 to 284 s each on 8 vCPUs (AMD EPYC).", "single points in four functionals, with PBE0's charges and bond orders, in the DFT code, 3 runs (17 to 25 atoms): 43 to 182 s each on 8 vCPUs (AMD EPYC).", "PBE0-D3(BJ) relaxations and vibrations, in the DFT code (8 atoms): 34 s on 4 vCPUs (AMD EPYC).", "single points in four functionals, with PBE0's charges and bond orders, in the DFT code (8 atoms): 23 s on 4 vCPUs (AMD EPYC).", "CCSD(T) in a triple-zeta basis, and MP2 in a quadruple-zeta one, in the DFT code (25 atoms): 22 s on one H200.", "CCSD(T) in a triple-zeta basis, and MP2 in a quadruple-zeta one, in the DFT code (17 atoms): 108 s on 16 vCPUs (AMD EPYC).", "CCSD(T) in a triple-zeta basis, and MP2 in a quadruple-zeta one, in the DFT code (8 atoms): 6 s on 8 vCPUs (AMD EPYC).", "search for the saddle point, with the learned potential OrbMol-v2 (25 atoms): 833 s on 4 vCPUs (AMD EPYC).", "PBE0-D3(BJ) saddle search and vibrations, in the DFT code (25 atoms): 240 s on 8 vCPUs (AMD EPYC).", "CCSD(T) in a triple-zeta basis, and MP2 in a quadruple-zeta one, in the DFT code (25 atoms): 29 s on one H100."]}